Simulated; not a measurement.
{"formula": "Zr4CN", "space_group": "I4_1md", "property": "surface energy and work function", "of": {"face": "(1 0 1)", "terminations": ["N, with Zr at 1.02 Å and Zr2N at 1.24 Å beneath it as cut", "Zr, with Zr2C at 0.26 Å, Zr at 0.52 Å and C at 1.55 Å beneath it as cut"]}, "method": {"name": "r²SCAN on a slab", "program": "dft", "known_error": "In our r²SCAN tests, work functions were 0.2 eV too low on average and up to 0.7 (37 faces of 16 crystals), and five elements' mean surface energies within 21% of measurement; compounds' are untested."}, "notes": ["The surface stress is rough: in our test on one face of a metal, it went from 0.8 to 1.9 N/m with the mesh and the thickness.", "The cut breaks 32.9 Zr–Zr (3.11 to 3.40 Å), 10.1 Zr–N (2.29 Å) and 2.5 Zr–C (2.33 Å) bonds per nm², for the two new faces together.", "The slab's two sides differ, so its energy and stress are their means, and any pair of numbers is in the order of the terminations.", "The slab is bare and stoichiometric. A learned potential (PET-OMat) chose its cut and starting positions, from which r²SCAN relaxed it, with its middle held. A reconstruction may have been missed, and no other thickness was tried."], "structure": {"cell": {"a": 7.719, "c": 6.709}, "sites": [["Zr", "8b", 0, 0.2016, 0], ["Zr", "8b", 0, 0.2035, 0.4925], ["C", "4a", 0, 0, 0.7421], ["N", "4a", 0, 0, 0.2507]], "relaxed_in": "r²SCAN", "starting_structure": "a calculated one from the Alexandria database", "slab": {"atoms": 36, "thickness_A": 15.2, "surface_cell": {"a": 6.41, "b": 6.41, "gamma": 105.9}}}, "values": {"mean_surface_energy_J_per_m2": 2.05, "work_function_eV": [3.6, 4.06], "mean_tensile_surface_stress_averaged_over_directions_N_per_m": 1.0, "outer_atoms_move_out_from_slab_middle_A": [{"N": -0.47}, {"Zr": -0.1}]}, "ground_state": {"method": "r²SCAN", "program": "dft", "energy_above_hull_meV_per_atom": 33, "magnetic_order": "none"}, "notes_on_the_results": {"notes": ["Another cut of this face gives 2.06 J/m², as the mean of its two sides."]}, "run_times": {"this_property": ["The learned potential PET-OMat, first guess at the structure, which DFT may not use (12 atoms): 14 s on 4 vCPUs (Intel Xeon).", "The learned potential PET-OMat, screening and relaxations of candidate slabs, 3 runs (at most 112 atoms): from 62 s (1 face) to 2.8 min (13 faces) on 16 vCPUs (AMD EPYC), summing to 5.3 min.", "r²SCAN relaxation in a fixed cell, 3 runs (cell with vacuum, 6 steps): from 86 s (60 atoms, 18 k-points) to 3.1 min (36 atoms, 36 k-points) on 16 vCPUs, summing to 7.3 min.", "r²SCAN relaxation in a fixed cell (24 atoms, 36 k-points, cell with vacuum, 6 steps): 3.4 min on 4 vCPUs (Intel Xeon Platinum 8375C).", "r²SCAN single point, 4 runs: from 39 s (36 atoms, 81 k-points, cell with vacuum) to 3.3 min (72 atoms, 45 k-points, cell with vacuum) on 16 vCPUs, summing to 7.8 min.", "r²SCAN single point, 4 runs: from 79 s (12 atoms, 1,053 k-points) to 4.6 min (12 atoms, 1,215 k-points) on 4 vCPUs, summing to 14 min.", "Together these used 6.6 vCPU-hours.", "These runs were for 4 cuts of its faces together."]}}